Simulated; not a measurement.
{"formula": "CaZnSnO4", "space_group": "Imma", "property": "electric field gradients and quadrupole couplings", "method": {"name": "r²SCAN", "program": "dft", "known_error": "In our tests on 74 crystals, 83 quadrupole couplings of various elements lay typically 10% from the measured ones, and within 25% four times in five, though small ones can be far off."}, "notes": ["The gradients are for atoms at rest. Vzz is the tensor's principal value of largest size. A coupling is the size of eQVzz/h, for the isotope's tabulated quadrupole moment Q (Stone, IAEA, INDC(NDS)-0833, 2021). A site's number counts its element's sites in the structure's order.", "Spin–orbit coupling is left out, which can move the gradients at and beside Sn. In our tests it moved some heavy elements' by next to nothing, and Bi's in Bi₂Se₃ by over half.", "The remaining notes are on the crystal's structure and ground state.", "The gap of an oxide of Zn, Cd, In or tetravalent Sn in r²SCAN is often half the real one."], "caution": "Some of these results are doubtful; see the notes after them.", "structure": {"cell": {"a": 6.351, "b": 6.358, "c": 9.149}, "sites": [["Ca", "4e", 0, 0.25, 0.6369], ["Zn", "4c", 0.25, 0.25, 0.25], ["Sn", "4a", 0, 0, 0], ["O", "8h", 0, 0.0308, 0.2229], ["O", "8i", 0.2169, 0.25, 0.0046]], "relaxed_in": "r²SCAN", "starting_structure": "a calculated one from the Alexandria database"}, "values": {"sites": {"Ca": {"Vzz_1e21_V_per_m2": -0.39, "asymmetry": 0.26, "isotope": "43Ca", "quadrupole_coupling_size_MHz": 0.383, "highest_NQR_line_MHz": 0.081}, "Zn": {"Vzz_1e21_V_per_m2": 5.57, "asymmetry": 0.53, "Vzz_axis": "at 83° to its shortest bond (to O)", "isotope": "67Zn", "quadrupole_coupling_size_MHz": 16.4, "highest_NQR_line_MHz": 4.7}, "Sn": {"Vzz_1e21_V_per_m2": -9.92, "asymmetry": 0.85}, "O1": {"Vzz_1e21_V_per_m2": 5.31, "asymmetry": 0.94, "isotope": "17O", "quadrupole_coupling_size_MHz": 3.29, "highest_NQR_line_MHz": 0.878}, "O2": {"Vzz_1e21_V_per_m2": -5.19, "asymmetry": 0.89, "isotope": "17O", "quadrupole_coupling_size_MHz": 3.21, "highest_NQR_line_MHz": 0.866}}}, "ground_state": {"method": "r²SCAN", "program": "dft", "energy_above_hull_meV_per_atom": 94, "magnetic_order": "none"}, "notes_on_the_results": {"notes": ["Where the asymmetry is near 1, Vzz's sign and axis say little."]}, "run_times": {"this_property": ["r²SCAN single point with electric field gradients (14 atoms, 200 k-points): 12 s on 4 vCPUs (AMD EPYC)."]}}